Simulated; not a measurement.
{"formula": "MoF5", "space_group": "C2/m", "property": "relaxed structure and ground state", "method": {"name": "rev-vdW-DF2", "program": "VASP 6.6.1", "in_general": "The crystal is relaxed with density functional theory in VASP, a plane-wave PAW code, using rev-vdW-DF2, a nonlocal van der Waals functional, with spin. DFT starts from a learned potential's guess (PET-MAD or PET-OMat) where that lies near the starting structure, and from the starting structure too where the guess goes far. A few collinear magnetic orders are tried wherever a moment survives, and the relaxation keeps the starting symmetry unless such an order lowers it. All this is at 0 K, for perfectly ordered crystals, without zero-point energy, spin–orbit coupling or a Hubbard U. VASP gives the energies, forces and stresses, and our own optimiser moves the atoms and the cell, with the stress corrected for the finite cutoff."}, "structure": {"cell": {"a": 9.606, "b": 14.327, "c": 5.163, "beta": 96.25}, "sites": [["Mo", "4g", 0, 0.2036, 0], ["Mo", "4i", 0.2579, 0, 0.7497], ["F", "4i", 0.1342, 0, 0.4546], ["F", "4i", 0.3329, 0, 0.0903], ["F", "8j", 0.1051, 0.1852, 0.3126], ["F", "8j", 0.1155, 0.2931, 0.8783], ["F", "8j", 0.1267, 0.1014, 0.871], ["F", "8j", 0.1279, 0.4074, 0.3586]], "relaxed_in": "rev-vdW-DF2", "starting_structure": "a calculated one from the Materials Project", "before_relaxation": {"space_group": "C2/m", "cell": {"a": 9.505, "b": 14.109, "c": 5.052, "beta": 96.62}, "sites": [["Mo", "4g", 0, 0.2069, 0], ["Mo", "4i", 0.2596, 0, 0.7422], ["F", "4i", 0.1328, 0, 0.4434], ["F", "4i", 0.3372, 0, 0.0886], ["F", "8j", 0.1055, 0.1878, 0.3192], ["F", "8j", 0.1186, 0.2966, 0.8807], ["F", "8j", 0.1272, 0.1024, 0.8696], ["F", "8j", 0.1272, 0.4053, 0.3667]]}}, "values": {"volume_Å3_per_atom": 14.71, "density_g_per_cm3": 3.59, "formation_energy_eV_per_atom": -2.535, "band_gap_eV": 0.26, "least_direct_gap_eV": 0.26, "magnetic_order": "ferrimagnetic", "net_spin_moment_μB_per_formula_unit": 0.0, "largest_atomic_spin_moment_μB": 0.43}, "notes_on_the_results": {"notes": ["Relaxed MoF₅: space group C2/m, 24 atoms in the primitive cell, 14.71 Å³ per atom, 3.59 g/cm³", "Neighbours: Mo1 and Mo2 have 6 F at 1.83 to 2.06 Å [MoF₆ octahedron, uneven bonds, angles 84 to 96°]. F1, F2, F3, F4 and F6 have 1 Mo at 1.83 to 1.85 Å. F5 has 2 Mo at 2.06 Å (178° apart).", "The strongest bonds, judged by their lengths, form separate Mo₄F₂₀ groups, and the shortest contact between those is F–F at 2.67 Å.", "Formation energy: −2.535 eV per atom, from bcc Mo (space group Im-3m) and F₂ molecules.", "Magnetism: ferrimagnetic, with no net moment. Its opposed Mo moments are equal, as in an antiferromagnet, and it counts as ferrimagnetic only because no symmetry relates their sites. Spins are opposed in all of the Mo1–Mo2 pairs at 4.12 Å and in all at 4.95 Å. The pairs that F bridges at over 140° are Mo–F–Mo at 4.12 Å (178°), all opposed. The moments within atomic spheres, whose radii are about 0.4 of each atom's shortest bond and so grow with it, are Mo1 0.43, Mo2 −0.43, F4 0.06, F6 −0.06 μB.", "No state is clearly lower than this one, of those found from 13 collinear starts. On the structure relaxed from parallel spins, rougher runs with fewer k-points give the states these energies in meV per Mo, by the share of pairs that are opposed: all of Mo1–Mo2 at 4.12 Å, half at 4.96 Å and all of Mo1–Mo1 at 5.15 Å, −37; all of Mo1–Mo2 at 4.12 Å, all at 4.96 Å and all of Mo1–Mo1 at 5.15 Å, −35; this order (all of Mo1–Mo2 at 4.12 Å, all at 4.96 Å and none of Mo1–Mo1 at 5.15 Å), −35; parallel, 0. With each relaxed and with the full k-points, this state lies 39 meV per Mo below parallel spins. The list leaves out further states, from −34 up.", "Band gap (rev-vdW-DF2): 0.26 eV, direct, at the zone-boundary point k = (0.5, 0.5, −0.5). Both edges belong to the spin of the negative moments. The valence bands are as high at Γ, to within 0.01 eV. The conduction bands are as low at a point near k = (0.67, 0, −0.52), to within 0.01 eV. Here k is in the reciprocal axes of the conventional cell."]}, "run_times": {"this_calculation": ["VASP, rev-vdW-DF2 single point, 19 runs (light settings): from 2.2 min (24 atoms, 54 k-points, spin-polarised) to 12 min (48 atoms, 24 k-points, spin-polarised) on 32 vCPUs, summing to 96 min.", "The learned potential PET-OMat, finite-difference Hessian to precondition DFT's relaxation, 10 runs: from 11 s (24 atoms) to 22 s (48 atoms) on 4 vCPUs (AMD EPYC), summing to 2.5 min.", "VASP, rev-vdW-DF2 relaxation, 10 runs (spin-polarised): from 10 min (24 atoms, 36 k-points, 5 steps) to 2.5 h (48 atoms, 48 k-points, 5 steps) on 32 vCPUs, summing to 8.1 h.", "VASP, rev-vdW-DF2 single point with band energies (24 atoms, 96 k-points, bands at 201 k-points, spin-polarised): 17 min on 32 vCPUs (AMD EPYC).", "Together these used 319 vCPU-hours."]}}